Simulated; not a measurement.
{"formula": "Cu3VSe4", "space_group": "P-43m", "property": "electric field gradients and quadrupole couplings", "method": {"name": "r²SCAN", "program": "dft", "known_error": "In our tests on 74 crystals, 83 quadrupole couplings of various elements lay typically 10% from the measured ones, and within 25% four times in five, though small ones can be far off."}, "notes": ["The gradients are for atoms at rest. Vzz is the tensor's principal value of largest size. A coupling is the size of eQVzz/h, for the isotope's tabulated quadrupole moment Q (Stone, IAEA, INDC(NDS)-0833, 2021).", "The remaining notes are on the crystal's structure and ground state.", "r²SCAN puts Cu's and Ag's filled d levels too high, so such a compound's gap is typically 0.6 to 1.1 eV too narrow, and can close."], "values": {"sites": {"Cu": {"Vzz_1e21_V_per_m2": -1.55, "asymmetry": 0.0, "Vzz_axis": "along ⟨100⟩", "isotope": "63Cu", "quadrupole_coupling_size_MHz": 8.26, "highest_NQR_line_MHz": 4.13}, "V": {"Vzz_1e21_V_per_m2": 0.0}, "Se": {"Vzz_1e21_V_per_m2": -3.27, "asymmetry": 0.0}}}, "structure": {"cell": {"a": 5.582}, "sites": [["Cu", "3c", 0, 0.5, 0.5], ["V", "1b", 0.5, 0.5, 0.5], ["Se", "4e", 0.2572, 0.2572, 0.2572]], "relaxed_in": "r²SCAN", "starting_structure": "a calculated one from the Materials Project"}, "ground_state": {"method": "r²SCAN", "program": "dft", "energy_above_hull_meV_per_atom": 0, "magnetic_order": "none"}, "notes_on_the_results": {"notes": ["By Löwdin's projections, Cu's d orbitals hold 9.73 electrons, and dxy + dx²−y² − (dxz + dyz)/2 − dz² is +0.02, with z along the axis of Vzz. These counts move charge from anions to cations, so they compare only between sites with like neighbours, and to about 0.03 electron. A positive imbalance makes Vzz more positive, but uneven p orbitals, which aren't counted, often outweigh it."]}, "run_times": {"this_property": ["r²SCAN single point with electric field gradients (8 atoms, 256 k-points): 5 s on 4 vCPUs (AMD EPYC).", "r²SCAN single point (8 atoms, 256 k-points): 19 s on 4 vCPUs (AMD EPYC).", "Together these used 96 vCPU-seconds."]}}